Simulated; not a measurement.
{"formula": "RbSO2Br", "space_group": "Pmmn", "property": "orbital make-up of the electronic states", "method": {"name": "r²SCAN+rVV10, with Löwdin's projections of the states", "program": "our DFT code", "known_error": "In our tests on 61 crystals, our DFT code and VASP agreed within 0.05 eV on a centre and 1 point on a share nine times in ten, but another choice of orbitals often changes a share by 10 to 60% of itself, and typically moves a centre by 0.1 eV, or by 0.3 for an early metal's d and 0.7 for a metal's p."}, "notes": ["Our DFT code projects the states on free atoms' orbitals, made orthogonal by Löwdin's method, and our own script averages over energy, so counts and shares are approximate.", "A shell's centre is the mean energy of the middle 80% of its filled states, over all its element's atoms, and its marks are the means around their 10% and 90% points. Its count includes its share of the bonds, so a formally empty shell has one too.", "What a shell has below the lowest energy that is counted, as in the 2s bands of N, O and F, is left out, so its count can be short.", "Energies are from the valence-band top, and states are counted down to −12 eV, or −17 for Rb 4p. A shell may have gaps between its marks, so its centre is a mean and needn't be a level. Weight in a distant band can pull a mark far out, and the centre too.", "The shares of the highest filled and the lowest empty state are means over any states that are degenerate with them. Those within 0.3 eV can differ, since a flatter band nearby can outweigh that state.", "The rest of the states lies in shells that aren't named, such as most elements' outer s, or in no orbital, as between the atoms. Most metals' empty p shells aren't projected on, so their neighbours' counts and shares take in part of that weight.", "These states are calculated without spin–orbit coupling, which would split Br 4p and Rb 4p.", "The remaining notes are on the crystal's structure and ground state.", "The gap in r²SCAN+rVV10 is typically 20 to 30% too narrow, by our tests."], "values": {"filled_shells": {"Rb 4p": {"electrons_per_atom": 6.0, "centre_eV": -9.5, "lower_mark_eV": -9.6, "upper_mark_eV": -9.4}, "S 3p": {"electrons_per_atom": 2.3, "centre_eV": -6.07, "lower_mark_eV": -7.5, "upper_mark_eV": -2.5}, "Br 4p": {"electrons_per_atom": 5.5, "centre_eV": -1.44, "lower_mark_eV": -3.1, "upper_mark_eV": -0.7}, "O 2p": {"electrons_per_atom": 4.8, "centre_eV": -4.21, "lower_mark_eV": -7.3, "upper_mark_eV": -2.0}}, "shares_within_0.3_eV_of_the_valence_band_top_percent": {"Br 4p": 62, "O 2p": 15, "S 3p": 9, "the rest": 13}, "shares_within_0.3_eV_of_the_conduction_band_bottom_percent": {"S 3p": 49, "O 2p": 35, "Br 4p": 8, "the rest": 7}, "shares_of_the_highest_filled_state_percent": {"Br 4p": 65, "O 2p": 14, "S 3p": 8, "the rest": 13}, "shares_of_the_lowest_empty_state_percent": {"S 3p": 51, "O 2p": 35, "Br 4p": 6, "the rest": 8}}, "structure": {"origin_choice": 2, "cell": {"a": 5.269, "b": 6.005, "c": 7.414}, "sites": [["Rb", "2a", 0.25, 0.25, 0.215], ["S", "2a", 0.25, 0.25, 0.7314], ["Br", "2b", 0.25, 0.75, 0.4181], ["O", "4e", 0.25, 0.0475, 0.8418]], "relaxed_in": "r²SCAN+rVV10", "starting_structure": "a calculated one, made by putting other elements into a structure from the Materials Project or the Crystallography Open Database and relaxing it with the learned potential PET-OMat"}, "ground_state": {"method": "r²SCAN+rVV10", "program": "our DFT code", "energy_above_hull_meV_per_atom": 33, "magnetic_order": "none"}, "notes_on_the_results": {"notes": ["The highest energy at which Rb 4p holds most of the states is −9.32 eV, and the next band begins 2.70 eV above that.", "The remaining notes are on the crystal's structure and ground state.", "The crystal's relaxation began in space group P2_1/m with 10 atoms in the primitive cell, and ended within 0.03 Å of the higher symmetry of space group Pmmn."]}, "run_times": {"this_property": ["Our DFT code, r²SCAN+rVV10 single point with density of states (10 atoms, 80 k-points, 792-point k-mesh for the density of states): 26 s on 16 vCPUs (Intel Xeon)."]}}